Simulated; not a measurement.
{"formula": "LaPS", "space_group": "Pnma", "property": "elastic stiffness", "method": {"name": "r²SCAN, from the stresses under strains of about 1% with the atoms relaxed, at 0 K", "program": "dft", "known_error": "In our tests of r²SCAN on semiconductors and insulators without moments, the bulk modulus was typically 6% from the measured one (167 crystals), and the shear modulus 4%, mostly too high (57)."}, "notes": ["The constants are the independent ones, in Voigt's notation, with x along a and y in the plane of a and b.", "The first three moduli are a polycrystal's, as Hill's means of Reuss's and Voigt's bounds, and they give the sound speeds and the Debye temperature. The hydrostatic bulk modulus is a single crystal's, in the limit of zero pressure. The minimum conductivity is Cahill's estimate of what vibrations alone would carry in the same solid fully disordered, at high temperature, and isn't the crystal's.", "An elastically stable crystal can still have unstable vibrations."], "caution": "The crystal's structure or ground state is in some doubt; see the notes after the results.", "values": {"bulk_modulus_GPa": 73.4, "shear_modulus_GPa": 43.5, "young_modulus_GPa": 109, "poisson_ratio": 0.25, "elastically_stable": true, "elastic_constants_GPa": {"C11": 145, "C12": 27.7, "C13": 44.6, "C22": 173, "C23": 36.2, "C33": 128, "C44": 36.8, "C55": 34.7, "C66": 40.1}, "density_g_per_cm3": 4.78, "hydrostatic_bulk_modulus_GPa": 73.2, "bulk_modulus_bounds_GPa": [73.2, 73.6], "shear_modulus_bounds_GPa": [42.3, 44.8], "universal_anisotropy_index": 0.3, "bulk_over_shear_modulus": 1.69, "young_moduli_along_x_y_z_GPa": [128, 161, 109], "linear_compressibilities_along_x_y_z_per_TPa": [4.57, 3.99, 5.1], "longitudinal_sound_speed_km_per_s": 5.24, "transverse_sound_speed_km_per_s": 3.02, "mean_sound_speed_km_per_s": 3.35, "debye_temperature_K": 349, "minimum_lattice_thermal_conductivity_W_per_m_K": 0.77}, "structure": {"cell": {"a": 5.737, "b": 5.636, "c": 17.342}, "sites": [["La", "4c", 0.0163, 0.25, 0.1374], ["La", "4c", 0.483, 0.25, 0.8504], ["P", "8d", 0.1879, 0.0497, 0.503], ["S", "4c", 0.0144, 0.25, 0.311], ["S", "4c", 0.4876, 0.25, 0.6801]], "relaxed_in": "r²SCAN", "starting_structure": "a calculated one from the Materials Project"}, "ground_state": {"method": "r²SCAN", "program": "dft", "energy_above_hull_meV_per_atom": 0, "magnetic_order": "none"}, "notes_on_the_results": {"notes": ["The remaining notes are on the crystal's structure and ground state.", "Learned potentials relaxed some other structures of this formula and put them higher, and DFT didn't calculate them, so one may still be lower.", "In r²SCAN, a gap as narrow as this crystal's is often half the real one, or less."]}, "run_times": {"this_property": ["r²SCAN relaxation in a fixed cell for the elastic constants, 6 runs (24 atoms, 576 k-points, 5 steps): 4.8 to 5.8 min each on 16 vCPUs (AMD EPYC), summing to 31 min."]}}